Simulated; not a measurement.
{"formula": "Cs2WSCl5", "space_group": "I4mm", "property": "effective masses", "method": {"name": "r²SCAN+U+rVV10 without spin–orbit coupling or phonons, as the bare bands' conductivity masses, averaged over each edge's carriers at 300 K", "program": "The DFT code and BoltzTraP2 26.3.1"}, "notes": ["A carrier's mass is the harmonic mean over directions.", "The distance to the next band is the least at one k-point, among the states within 0.1 eV of the edge.", "The masses are averaged over magnetic domains.", "Spin–orbit coupling on its heavy atoms can change the masses markedly.", "The moments are held in their order, which a real crystal may have lost at 300 K. Another order, even of nearly the same energy, can halve or double a heavy mass.", "These masses can depend strongly on the U, and with the same U two codes differed by a quarter in one of our tests. Real carriers in such a crystal may hop as small polarons, which are left out.", "The remaining notes are on the crystal's structure and ground state.", "The magnetic orders were compared without spin–orbit coupling, which is strong on W, and can change which is lowest.", "r²SCAN+U+rVV10 can choose the wrong magnetic order, or give one to a crystal that really has none.", "A U can give moments to a compound with one d electron that really has none, as it does the metal SrVO₃, and VO₂, whose ions really pair."], "caution": "Some of these results are doubtful; see the notes after them.", "structure": {"cell": {"a": 7.298, "c": 9.919}, "sites": [["Cs", "4b", 0, 0.5, 0], ["W", "2a", 0, 0, 0.225], ["S", "2a", 0, 0, 0.0078], ["Cl", "2a", 0, 0, 0.4792], ["Cl", "8c", 0.2327, 0.2327, 0.2504]], "relaxed_in": "r²SCAN+U+rVV10 (U = 3 eV on W)", "starting_structure": "a calculated one from the Alexandria database"}, "values": {"electron_mass_mₑ": 4.4, "electron_masses_by_direction_mₑ": {"in the ab plane": 6.0, "along c": 2.8}, "electron_density_of_states_mass_mₑ": 4.9, "effective_density_of_conduction_states_at_300_K_per_cm3": 2.8e+20, "distance_to_the_next_conduction_band_of_its_spin_eV": 0.04, "hole_mass_mₑ": 12, "hole_masses_by_direction_mₑ": {"in the ab plane": 14, "along c": 9.4}, "hole_density_of_states_mass_mₑ": 7.1, "effective_density_of_valence_states_at_300_K_per_cm3": 4.7e+20, "distance_to_the_next_valence_band_of_its_spin_eV": 0.41}, "ground_state": {"method": "r²SCAN+U+rVV10", "program": "dft", "energy_above_hull_meV_per_atom": 39, "magnetic_order": "antiferromagnetic"}, "notes_on_the_results": {"notes": ["The magnetic cell is twice as large as the crystal's primitive cell. That folds the bands, so the next band can be the same one, brought from another wavevector.", "The remaining notes are on the crystal's structure and ground state.", "The spins lie 7.2 Å or more apart and hardly couple, so they would be paramagnetic at all but the lowest temperatures.", "The gap in r²SCAN+U+rVV10 may be too narrow, but a U on Mo or W can also open a gap in a crystal that is really a metal."], "on_the_method": {"known_error": "We have no test on magnets or on bands as narrow as its electrons' and holes', whose masses depend strongly on the functional and the U, and whose real carriers often hop as small polarons."}}, "run_times": {"this_property": ["r²SCAN+U+rVV10 single point with band energies, 6 runs (18 atoms, 72 k-points, spin-polarised): from 15 s (bands at 1 k-point) to 1.8 min (bands at 320 k-points) on 16 vCPUs, summing to 5.4 min.", "BoltzTraP2, band interpolation and Boltzmann transport (18 atoms, 10 bands, 150 irreducible k-points): 3 s on 4 vCPUs (Intel Xeon).", "Together these used 86 vCPU-minutes."]}}